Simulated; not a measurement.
{"formula": "Eu2Ir2O7", "space_group": "Fd-3m", "property": "magnetic ground state among collinear orders", "method": {"name": "r²SCAN", "program": "dft", "known_error": "On compounds whose moments are Eu's in our tests, it told rightly whether a magnet has a net moment or is an antiferromagnet in 40 of 65, gave a net moment to 25 of the 51 antiferromagnets, and gave moments to all 6 that have no magnetic order. Its competing phases and elements may have used any of our builds. Put on one zero, their energies agreed within 0.13 meV per atom in nine of ten, but about one magnetic run in fifty ended in another state."}, "notes": ["The moments are spins alone, and a site's is that within a sphere whose radius is about 0.4 of its atom's shortest bond.", "A label such as O1 counts that element's sites, in the structure's order.", "The values with spin–orbit coupling rest on a further run, with no atom moved and the spins started along c. All the others leave it out.", "The polarisation is averaged over about 0.1 eV.", "r²SCAN can make the volume of a compound of divalent Eu 5% too small. It also binds trivalent Eu too weakly, by about 0.6 eV for each Eu atom beyond its usual error, in our test against measurement.", "r²SCAN can choose the wrong magnetic order in a metal."], "caution": "Some of these results are doubtful; see the notes after them.", "values": {"magnetic_order": "ferromagnetic", "kind_of_order_is_decided_in_this_method": true, "net_moment_μB_per_formula_unit": 12.91, "magnetisation_T": 1.1, "site_moments_μB": {"Eu": 6.08, "Ir": 0.12, "O1": -0.11}, "spin_polarisation_at_fermi_level_percent": 78, "with_spin_orbit": {"sizes_of_spin_moments_μB": {"Eu": 6.04}, "net_spin_moment_μB_per_formula_unit": 12.92}, "without_it_on_the_same_k_points": {"sizes_of_spin_moments_μB": {"Eu": 6.08}, "net_spin_moment_μB_per_formula_unit": 13.04}, "list_of_orders": [{"order": "parallel spins", "energy_meV_per_magnetic_atom": 0}, {"order": "spins opposed in 1/3 of the Ir–Ir pairs at 3.64 Å, 1/3 of the Eu–Eu pairs at 3.64 Å and 2/3 of the Eu–Ir pairs at 3.64 Å", "energy_meV_per_magnetic_atom": 7.0}, {"order": "spins opposed in 1/3 of the Ir–Ir pairs at 3.64 Å, 1/3 of the Eu–Eu pairs at 3.64 Å and 1/3 of the Eu–Ir pairs at 3.64 Å (0.3 μB on Ir)", "energy_meV_per_magnetic_atom": 9.5}]}, "structure": {"origin_choice": 2, "cell": {"a": 10.294}, "sites": [["Eu", "16c", 0, 0, 0], ["Ir", "16d", 0.5, 0.5, 0.5], ["O", "8a", 0.125, 0.125, 0.125], ["O", "48f", 0.4203, 0.125, 0.125]], "relaxed_in": "r²SCAN", "starting_structure": "a calculated one from the Materials Project"}, "measured": ["The measured magnetic order of its Ir atoms is antiferromagnetic, in an all-in-all-out pattern, at 7 K, by resonant inelastic x-ray scattering, on a single crystal (Chun et al., arXiv:1803.02248, 2018).", "A real order can be non-collinear, or repeat over a longer distance than any of the few arrangements that are calculated."], "ground_state": {"method": "r²SCAN", "program": "dft", "energy_above_hull_meV_per_atom": 0}, "notes_on_the_results": {"notes": ["By their coarse meshes of k-points, the list's energies can be several meV off.", "Its Eu has a moment of about 6 μB, which marks it as trivalent, or nearly so. The real trivalent ion has no moment in its ground state, since its orbital moment, which is left out here, cancels its spin. r²SCAN also puts its one empty majority-spin 4f level at or just above the Fermi level, which closes any real gap or makes it far too narrow.", "This is the lowest state found from 32 collinear starts. The list's distances and energies, per Eu, are from rougher runs with fewer k-points, on the structure relaxed from parallel spins. With the full k-points, and relaxed only where that promised a gain, the best other state lies 7.9 meV per Eu higher. The list leaves out further states, from +10.8 up.", "r²SCAN puts europium's filled 4f states too high, which often closes a gap, and then makes its magnetic order and spin polarisation unreliable. In that functional the crystal's electrons nearly fill whole bands, so the real one may well be a semiconductor."]}}